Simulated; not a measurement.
{"formula": "K2TlInTe4", "space_group": "I-42m", "property": "Bader charges", "method": {"name": "r²SCAN+rVV10, with Bader's analysis of the density", "program": "our DFT code", "known_error": "In our tests on over 100 crystals, our DFT code's and VASP's mean charges of an element differed by 0.01 e in the median, and by about 0.3 e at most, in perchlorates, where our DFT code's match a calculation with all the electrons."}, "notes": ["A Bader charge is not an oxidation state: in a salt it's usually smaller, and in an alloy it also counts how the atoms share the space.", "Our own script averages the atoms' charges, and gives any maximum of the density on a bond between two like atoms of a non-metal or metalloid to those atoms.", "The values leave out spin–orbit coupling.", "The remaining notes are on the crystal's structure and ground state.", "Without spin–orbit coupling, a narrow gap in r²SCAN+rVV10 of a compound of Sb, Te, Hg or Tl can be too wide as well as too narrow."], "values": {"mean_charges_e": {"K": 0.8, "Tl": 0.46, "In": 0.82, "Te": -0.72}, "mean_basin_volumes_Å3": {"K": 21.7, "Tl": 26.9, "In": 22.7, "Te": 45.0}}, "structure": {"cell": {"a": 8.598, "c": 7.382}, "sites": [["K", "4c", 0, 0.5, 0], ["Tl", "2a", 0, 0, 0], ["In", "2b", 0, 0, 0.5], ["Te", "8i", 0.1799, 0.1799, 0.2569]], "relaxed_in": "r²SCAN+rVV10", "starting_structure": "a calculated one from the Alexandria database"}, "ground_state": {"method": "r²SCAN+rVV10", "program": "our DFT code", "energy_above_hull_meV_per_atom": 4, "magnetic_order": "none"}, "run_times": {"this_property": ["Our DFT code, r²SCAN+rVV10 single point with Bader charges (8 atoms, 144 k-points): 34 s on 4 vCPUs (Intel Xeon)."]}}